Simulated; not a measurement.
{"formula": "Yb", "space_group": "Fm-3m", "property": "sound speeds, the Debye temperature, and rough estimates of the thermal conductivity", "method": {"name": "Christoffel's equation for sound, starting from the crystal as relaxed in revTPSS", "program": "VASP 6.6.1", "run_in": "revTPSS", "by_quantity": ["Debye temperature, longitudinal speed of sound, transverse speed of sound: revTPSS, from the elastic constants"], "in_general": "The elastic constants, from strained cells in the ground state's own method, give the speeds and the Debye temperature. Cahill's model gives the conductivity of a glass, and Slack's formula a rough one for the crystal, with no scattering calculated and the anharmonicity guessed from Poisson's ratio. In our test on 51 measured crystals, with r²SCAN's elastic constants, Slack's was typically off by a factor of 2.6, either way. The ground state's own program gives the stresses. Our own scripts fit the elastic constants to them, and apply the published formulas."}, "structure": {"cell": {"a": 5.042}, "sites": [["Yb", "4a", 0, 0, 0]], "relaxed_in": "revTPSS", "starting_structure": "a measured one from the Crystallography Open Database"}, "values": {"longitudinal_sound_speed_of_a_polycrystal_in_km/s": 2.06, "shear_sound_speed_of_a_polycrystal_in_km/s": 1.15, "Debye_mean_of_the_sound_speeds_in_km/s": 1.11, "highest_sound_speed_in_any_direction_in_km/s": 2.63, "lowest_sound_speed_in_any_direction_in_km/s": 0.49, "acoustic_impedance_of_a_polycrystal_in_MRayl": 18.5, "Debye_temperature_from_the_elastic_constants_in_K": 104, "least_lattice_thermal_conductivity_at_300_K_by_Cahill's_model_in_W/(m_K)": 0.24, "lattice_thermal_conductivity_at_300_K_by_Slack's_formula_in_W/(m_K)": null}, "notes_on_the_results": {"notes": ["Sound, from the elastic constants by VASP's revTPSS: in a polycrystal 2.06 km/s lengthwise and 1.15 in shear, from a bulk modulus of 22.3 GPa, a shear modulus of 11.9 GPa and a density of 8.97 g/cm³. Its acoustic impedance is 18.5 MRayl.", "The three waves' speeds in km/s are 1.82, 1.82 and 1.68 along a. Over all directions they range from 0.49 to 2.63.", "Debye temperature: 104 K, from a mean speed of 1.11 km/s, which is over the single crystal's directions and weights the slowest waves most.", "Cahill's model gives 0.24 W/(m K) at 300 K for the conductivity that its lattice would have as a glass, which is roughly the least that it could have.", "In revTPSS it is a metal, whose electrons carry and scatter heat, so Slack's estimate is left out."]}, "run_times": {"this_calculation": ["The learned potential PET-OMat, finite-difference Hessian to precondition DFT's relaxation, 2 runs (1 atom): 1 to 2 s each on 4 vCPUs (AMD EPYC).", "VASP, revTPSS relaxation in a fixed cell for the elastic constants, 2 runs (1 atom, 23×23×23 k-mesh, 1 step): 9.8 to 12 min each on 16 vCPUs (AMD EPYC).", "Together these used 5.8 vCPU-hours."]}}